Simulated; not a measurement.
{"formula": "CuP2Se", "space_group": "Pbca", "property": "point defect", "of": {"defect": "P vacancy", "site": ["P", "8c", 0.1959, 0.52, 0.996]}, "method": {"name": "r²SCAN+rVV10 supercell at one k-point, searched from several starting structures in PBEsol, corrected for its size, and set against HSE06's band edges", "program": "VASP 6.6.1, with our DFT code for the band edges and the permittivity, and pydefect 0.10.1 for the correction"}, "notes": ["Charges from +3 to −3 were calculated, in a supercell of 128 atoms whose images lie 12.9 Å apart. There, at one mean-value k-point, away from Γ, VASP relaxed 23 defect structures with PBEsol, and then, with r²SCAN+rVV10, the best at each charge that the defect held. A relaxation stops, often at its first step in the second functional, once it is predicted to gain under 4 meV more in the first or 8 meV in the second, and that gain is counted. One that runs out of steps may have up to 50 meV left. The size correction (after Kumagai and Oba) uses a static permittivity of 10.3 to 14.8 by axis. Of two sites it is on the one that is lowest at a charge of +1, by 0.00 eV in PBEsol. Its other charges were started only there, and on another site its levels may differ.", "The remaining notes are on the crystal's structure and ground state.", "r²SCAN+rVV10 puts Cu's and Ag's filled d levels too high, so such a compound's gap is typically 0.6 to 1.1 eV too narrow, and can close."], "caution": "Some of these results are doubtful; see the notes after them.", "structure": {"cell": {"a": 5.596, "b": 6.492, "c": 16.638}, "sites": [["Cu", "8c", 0.1613, 0.0742, 0.1205], ["P", "8c", 0.1975, 0.7161, 0.4072], ["P", "8c", 0.1959, 0.52, 0.996], ["Se", "8c", 0.0095, 0.7447, 0.6807]], "relaxed_in": "r²SCAN+rVV10", "starting_structure": "a calculated one from the Materials Cloud three-dimensional crystals database, as copied in the data set Massive Atomic Diversity"}, "values": {"host_band_gap_eV": 1.46, "stable_charges": [0, -1, -2], "further_charges_may_be_stable": true, "transition_levels": [{"charges": "0/-1", "above_valence_band_eV": null, "below_conduction_band_eV": null}, {"charges": "-1/-2", "above_valence_band_eV": 1.19, "below_conduction_band_eV": 0.27}], "formation_energy_with_fermi_level_at_valence_band_top_eV": {"0": null, "-1": 2.42, "-2": 3.61, "-3": 5.09}, "formation_energy_with_fermi_level_in_mid_gap_eV": 1.69, "growth_for_these_energies": {"favours_the_defect": "most", "chemical_potentials_from_elements_at_0_K_eV": {"P": -0.15}, "in_equilibrium_with": ["solid Cu₂P₇ from the Materials Project", "solid Cu₃PSe₄ from the Materials Project"]}, "opposite_growth": {"chemical_potentials_from_elements_at_0_K_eV": {"P": -0.06}, "in_equilibrium_with": ["solid Cu₂P₇ from the Materials Project", "solid PSe from the Materials Project"], "adds_to_formation_energy_eV": 0.09}, "unpaired_electrons": {"0": 1, "-1": 0, "-2": 1}, "capture_of_a_carrier": {"charge_before": -2, "captures": "hole", "zero_phonon_line_eV": 1.19, "relaxation_energy_eV": 0.3, "mean_phonon_energy_meV": 11, "huang_rhys_factor": 26.7, "classical_barrier_to_nonradiative_capture_eV": 0.64, "emission_peak_if_radiative_eV": 0.88, "emission_width_at_300_K_eV": 0.3}}, "ground_state": {"method": "r²SCAN+rVV10", "program": "our DFT code", "energy_above_hull_meV_per_atom": 0, "magnetic_order": "none"}, "notes_on_the_results": {"notes": ["Aligned by the mean electrostatic potential, HSE06's valence-band top lies 0.44 eV below r²SCAN+rVV10's, and its conduction-band bottom 0.15 eV above r²SCAN+rVV10's, whose gap is 0.87 eV with the supercell's settings. Unless it is said below, a deep level stays put while those edges move, so its depth changes by that edge's shift.", "At a charge of 0 the hole has a wide orbital made of the band's own states, so that hole's energy is counted from the valence-band top, and moves with it from r²SCAN to HSE06. It isn't clear whether one of its orbitals shifts with a band edge from r²SCAN to HSE06, which leaves its acceptor level (between 0.15 and 0.59 eV above the valence-band top) unsettled.", "At a charge of 0, with one unpaired electron and 49% of the atoms' spin on five Cu, two P and one Se, one Cu atom nearby moves 1.6 Å towards the site, and then has 3 P at 2.34 to 2.44 Å and 2 Se at 2.55 to 2.73 Å. At a charge of −1, one Cu atom nearby moves 1.7 Å towards the site, and then has 3 P at 2.32 to 2.41 Å and 2 Se at 2.55 to 2.75 Å. At a charge of −2, with one unpaired electron and 43% of the atoms' spin on one Cu and one P, one Cu atom nearby moves 1.8 Å, into the empty site, and then has 3 P at 2.33 Å and 1 Se at 2.62 Å.", "At a charge of −2 the defect can capture a hole from the valence-band top, which frees 1.19 eV. The atoms then move, by 11.3 amu^½ Å in mass-weighted distance, and give 0.30 eV to phonons, so the emission peaks at 0.88 eV. By the forces that set off that motion, the phonons' mean energy is 11 meV, and so the Huang–Rhys factor is 27. That makes the band 0.14 eV wide at half its height in the cold, and 0.30 eV at 300 K. The two states' parabolas cross 0.64 eV up, which is the classical barrier to capture without light. Any error in HSE06's gap passes into these energies. Stiff modes rule the phonons' mean energy, so the Huang–Rhys factor is a lower bound. In our tests in GaN, this method's emission peaks were 0.15 to 0.9 eV too low.", "That near the conduction-band bottom, and at so high a charge, (−1/−2) may not lie in the gap at all, given the error of the correction for the cell's size.", "The charge +1 would be stable if its energy weren't taken to move with the valence-band top from r²SCAN to HSE06. In our runs HSE06 gave about two thirds of such defects a positive charge, so any level near that band may be wrong, and +1 may be stable.", "These numbers aren't settled, and are only for information. With the Fermi level at the valence-band top, the formation energy came out at 2.28 eV at a charge of 0. Counted from the valence-band top, the runs put the level (0/−1) at 0.15 eV.", "With the Fermi level at the valence-band top, the formation energy is 2.45 eV at a charge of +1. By these runs that charge is never stable, and in a larger cell the defect may not keep it.", "At a charge of −2 it has in effect become Cu on P's site beside a vacancy of Cu. No barrier to that change was calculated, so a plain vacancy may persist, with other levels. Only the nearest neighbours are listed, so longer bonds may be left out."], "on_the_method": {"known_error": "This sort of defect wasn't checked systematically, but donors' levels deeper than 0.1 eV were 0.4 eV from measured ones on average, and anion vacancies' 0.6 eV; formation energies were 0.5 eV off for Schottky and Frenkel pairs, nearly all in halides, and a like calculation of neutral oxygen vacancies was 0.8 eV off."}}, "run_times": {"this_property": ["Our DFT code, r²SCAN single point (32 atoms, 18 k-points): 38 s on 4 vCPUs (Intel Xeon).", "Our DFT code, r²SCAN single point (32 atoms, 72 k-points): 14 s on 16 vCPUs (AMD EPYC).", "Our DFT code, r²SCAN single point with band energies, 3 runs (32 atoms, 40 k-points): from 19 s (bands at 23 k-points) to 37 s (bands at 79 k-points) on 16 vCPUs (AMD EPYC), summing to 80 s.", "Our DFT code, HSE06 single point with band energies (32 atoms, 30 k-points, bands at 4 k-points): 69 min on 32 vCPUs (AMD EPYC).", "Our DFT code, r²SCAN single point with band energies (32 atoms, 36 k-points, bands at 4 k-points): 17 s on 16 vCPUs (AMD EPYC).", "Our DFT code, r²SCAN DFPT Γ-point phonons, permittivity and Born charges with their ground state (32 atoms, 40 k-points, further k-points of its own for the field's response): 4.0 min on 16 vCPUs (AMD EPYC).", "pydefect, finite-size charge corrections, 26 runs: 2 to 4 s each on 4 vCPUs (AMD EPYC), summing to 77 s.", "Its runs, timed or not, include those on the perfect crystal, and any on an element, but not those behind its hull of competing phases."]}}